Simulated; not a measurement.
{"formula": "K3LiSiO4", "space_group": "P2_1/c", "property": "elastic stiffness", "method": {"name": "r²SCAN, from the stresses under strains of about 1% with the atoms relaxed, at 0 K", "program": "dft", "known_error": "In our tests of r²SCAN on semiconductors and insulators without moments, the bulk modulus was typically 6% from the measured one (167 crystals), and the shear modulus 4%, mostly too high (57)."}, "notes": ["The constants are the independent ones, in Voigt's notation, with x along a and y in the plane of a and b.", "The first three moduli are a polycrystal's, as Hill's means of Reuss's and Voigt's bounds, and they give the sound speeds and the Debye temperature. The hydrostatic bulk modulus is a single crystal's, in the limit of zero pressure. The minimum conductivity is Cahill's estimate of what vibrations alone would carry in the same solid fully disordered, at high temperature, and isn't the crystal's.", "An elastically stable crystal can still have unstable vibrations.", "The remaining notes are on the crystal's structure and ground state.", "The gap in r²SCAN is typically 20 to 30% too narrow, by our tests."], "values": {"bulk_modulus_GPa": 40.4, "shear_modulus_GPa": 19.8, "young_modulus_GPa": 51.1, "poisson_ratio": 0.29, "elastically_stable": true, "elastic_constants_GPa": {"C11": 74.0, "C12": 10.5, "C13": 39.1, "C22": 82.7, "C23": 14.3, "C33": 84.9, "C44": 14.3, "C55": 26.3, "C66": 11.5, "C15": -0.8, "C25": -2.8, "C35": -7.1, "C46": -3.8}, "density_g_per_cm3": 2.63, "hydrostatic_bulk_modulus_GPa": 39.8, "bulk_modulus_bounds_GPa": [39.8, 41.0], "shear_modulus_bounds_GPa": [17.4, 22.3], "universal_anisotropy_index": 1.4, "bulk_over_shear_modulus": 2.04, "young_moduli_along_x_y_z_GPa": [55.5, 79.9, 61.7], "linear_compressibilities_along_x_y_z_per_TPa": [8.8, 9.99, 6.3], "longitudinal_sound_speed_km_per_s": 5.05, "transverse_sound_speed_km_per_s": 2.75, "mean_sound_speed_km_per_s": 3.07, "debye_temperature_K": 368, "minimum_lattice_thermal_conductivity_W_per_m_K": 0.96}, "structure": {"cell": {"a": 11.273, "b": 9.67, "c": 11.771, "beta": 121.46}, "sites": [["K", "4e", 0.1433, 0.0807, 0.1088], ["K", "4e", 0.1617, 0.0905, 0.591], ["K", "4e", 0.1879, 0.7417, 0.5298], ["K", "4e", 0.3106, 0.7319, 0.8407], ["K", "4e", 0.3471, 0.0873, 0.458], ["K", "4e", 0.3544, 0.0825, 0.9399], ["Li", "4e", 0.0139, 0.1346, 0.2834], ["Li", "4e", 0.4829, 0.1217, 0.7638], ["Si", "4e", 0.0242, 0.1123, 0.7833], ["Si", "4e", 0.4806, 0.1253, 0.2662], ["O", "4e", 0.0439, 0.7038, 0.6465], ["O", "4e", 0.0954, 0.5451, 0.8614], ["O", "4e", 0.1103, 0.5228, 0.3738], ["O", "4e", 0.1232, 0.2219, 0.7632], ["O", "4e", 0.3783, 0.2282, 0.1416], ["O", "4e", 0.3966, 0.5578, 0.2542], ["O", "4e", 0.3993, 0.5105, 0.7768], ["O", "4e", 0.4563, 0.7249, 0.101]], "relaxed_in": "r²SCAN", "starting_structure": "a measured one from the Crystallography Open Database"}, "ground_state": {"method": "r²SCAN", "program": "dft", "energy_above_hull_meV_per_atom": 0, "magnetic_order": "none"}, "run_times": {"this_property": ["r²SCAN relaxation in a fixed cell for the elastic constants, 8 runs (72 atoms, 3×3×3 k-mesh): from 49 s (4 steps) to 2.8 min (5 steps) on 16 vCPUs, summing to 13 min.", "r²SCAN relaxation in a fixed cell for the elastic constants (72 atoms, 3×3×3 k-mesh, 2 steps): 4 s on one H100 GPU.", "Together these used 3.4 vCPU-hours and 4 s of an H100."]}}